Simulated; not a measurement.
{"series": "Exchange of hydroxide, oxide or water for HF, to give Hf(IV) with n × fluoride, at a net charge of −2", "what_changes": "the number of ligands, n", "about": "These values are gathered from the members' own records, and the series may have further members that aren't given here. A pair of members is compared in the methods that have both. The methods disagree on it if two put it in opposite orders, each by more than any stated margin, and it's otherwise too close to tell if one is within that margin. Signs are counted likewise. A percentage is null where the mean size is within the margin. Agreement between methods doesn't show that they're right.", "quantities": [{"quantity": "log₁₀ K of exchange, with 12 outer waters", "methods_and_checks": ["Single points in def2-TZVPD and SMD water, with any CCSD(T) in a local approximation (DLPNO) and near its basis limit, on B3LYP-D4's structures and vibrations of the lowest forms that a learned potential proposed, at 25 °C. Any CCSD(T) has ωB97M-V's outer waters. All methods share their arrangements, which scatter by about 6 kJ/mol a solute, so small differences between members may be chance. We found too few measured constants of this sort to check it. As a rough guide, this is the check of our binding constants. Against 553 binding constants that were measured, or follow from measured constants, ωB97M-V's values with 12 outer waters were 2.5 powers of ten off on average (50% of their mean size), with a mean error of +1.8."], "members": [{"member": "n = 1", "note": "[Hf(OH)₆]²⁻ + HF ⇌ [HfF(OH)₅]²⁻ + H₂O. Its record lists a doubt.", "ωB97M-V": 10.1, "PBE0-D3(BJ)": 8.9, "r²SCAN-D4": 8.6, "CCSD(T)": 9.9}, {"member": "n = 2", "note": "[HfF(OH)₅]²⁻ + HF ⇌ [HfF₂(OH)₄]²⁻ + H₂O.", "ωB97M-V": 7.9, "PBE0-D3(BJ)": 7.8, "r²SCAN-D4": 6.6, "CCSD(T)": 7.6}, {"member": "n = 3", "note": "[HfF₂(OH)₄]²⁻ + HF ⇌ [HfF₃(OH)₃]²⁻ + H₂O.", "ωB97M-V": 8.8, "PBE0-D3(BJ)": 8.3, "r²SCAN-D4": 7.6, "CCSD(T)": 8.7}, {"member": "n = 4", "note": "[HfF₃(OH)₃]²⁻ + HF ⇌ [HfF₄(OH)₂]²⁻ + H₂O.", "ωB97M-V": 9.8, "PBE0-D3(BJ)": 9.0, "r²SCAN-D4": 8.7, "CCSD(T)": 9.6}, {"member": "n = 5", "note": "[HfF₄(OH)₂]²⁻ + HF ⇌ [HfF₅(OH)]²⁻ + H₂O.", "ωB97M-V": 7.5, "PBE0-D3(BJ)": 6.6, "r²SCAN-D4": 6.2, "CCSD(T)": 7.6}, {"member": "n = 6", "note": "[HfF₅(OH)]²⁻ + HF ⇌ [HfF₆]²⁻ + H₂O.", "ωB97M-V": 6.8, "PBE0-D3(BJ)": 6.2, "r²SCAN-D4": 5.5, "CCSD(T)": 6.9}], "agreement": {"margin": 0.5, "all methods": {"on_each_member's_sign": {"agree": 6, "disagree": 0}, "on_each_pair's_order": {"agree": 11, "disagree": 0, "too_close_to_tell": 4}}, "PBE0-D3(BJ) against ωB97M-V": {"on_each_member's_sign": {"agree": 6, "disagree": 0}, "on_each_pair's_order": {"agree": 11, "disagree": 0, "too_close_to_tell": 4}, "mean_difference": -0.683, "mean_absolute_difference_as_percent_of_the_mean_size": 8.1, "mean_absolute_difference_in_changes_between_members_as_percent_of_their_mean_size": 28.4}, "r²SCAN-D4 against ωB97M-V": {"on_each_member's_sign": {"agree": 6, "disagree": 0}, "on_each_pair's_order": {"agree": 13, "disagree": 0, "too_close_to_tell": 2}, "mean_difference": -1.28, "mean_absolute_difference_as_percent_of_the_mean_size": 15.1, "mean_absolute_difference_in_changes_between_members_as_percent_of_their_mean_size": 9.5}, "CCSD(T) against ωB97M-V": {"on_each_member's_sign": {"agree": 6, "disagree": 0}, "on_each_pair's_order": {"agree": 13, "disagree": 0, "too_close_to_tell": 2}, "mean_difference": -0.1, "mean_absolute_difference_as_percent_of_the_mean_size": 2.0, "mean_absolute_difference_in_changes_between_members_as_percent_of_their_mean_size": 12.3}}}, {"quantity": "log₁₀ K of exchange, with no outer waters", "methods_and_checks": ["Single points in def2-TZVPD and SMD water, with any CCSD(T) in a local approximation (DLPNO) and near its basis limit, on B3LYP-D4's structures and vibrations of the lowest forms that a learned potential proposed, at 25 °C. Each species' form was chosen by ωB97M-V, allowing for outer waters, and so needn't be its lowest without them, or in another method. We found too few measured constants of this sort to check it. As a rough guide, this is the check of our binding constants. Against 553 binding constants that were measured, or follow from measured constants, ωB97M-V's values with no outer waters were 9.3 powers of ten off on average (185% of their mean size), with a mean error of +9.3."], "members": [{"member": "n = 1", "note": "[Hf(OH)₆]²⁻ + HF ⇌ [HfF(OH)₅]²⁻ + H₂O. Its record lists a doubt.", "ωB97M-V": 13.9, "PBE0-D3(BJ)": 13.9, "r²SCAN-D4": 14.2, "LC-ωPBE-D3(BJ)": 14.5, "CCSD(T)": 13.7}, {"member": "n = 2", "note": "[HfF(OH)₅]²⁻ + HF ⇌ [HfF₂(OH)₄]²⁻ + H₂O.", "ωB97M-V": 13.4, "PBE0-D3(BJ)": 13.5, "r²SCAN-D4": 13.9, "LC-ωPBE-D3(BJ)": 13.9, "CCSD(T)": 13.2}, {"member": "n = 3", "note": "[HfF₂(OH)₄]²⁻ + HF ⇌ [HfF₃(OH)₃]²⁻ + H₂O.", "ωB97M-V": 12.2, "PBE0-D3(BJ)": 12.2, "r²SCAN-D4": 12.5, "LC-ωPBE-D3(BJ)": 12.7, "CCSD(T)": 12.1}, {"member": "n = 4", "note": "[HfF₃(OH)₃]²⁻ + HF ⇌ [HfF₄(OH)₂]²⁻ + H₂O.", "ωB97M-V": 13.6, "PBE0-D3(BJ)": 13.6, "r²SCAN-D4": 14.1, "LC-ωPBE-D3(BJ)": 14.1, "CCSD(T)": 13.5}, {"member": "n = 5", "note": "[HfF₄(OH)₂]²⁻ + HF ⇌ [HfF₅(OH)]²⁻ + H₂O.", "ωB97M-V": 11.6, "PBE0-D3(BJ)": 11.6, "r²SCAN-D4": 12.1, "LC-ωPBE-D3(BJ)": 12.1, "CCSD(T)": 11.7}, {"member": "n = 6", "note": "[HfF₅(OH)]²⁻ + HF ⇌ [HfF₆]²⁻ + H₂O.", "ωB97M-V": 11.5, "PBE0-D3(BJ)": 11.5, "r²SCAN-D4": 12.0, "LC-ωPBE-D3(BJ)": 12.0, "CCSD(T)": 11.6}], "agreement": {"margin": 0.5, "all methods": {"on_each_member's_sign": {"agree": 6, "disagree": 0}, "on_each_pair's_order": {"agree": 9, "disagree": 0, "too_close_to_tell": 6}}, "PBE0-D3(BJ) against ωB97M-V": {"on_each_member's_sign": {"agree": 6, "disagree": 0}, "on_each_pair's_order": {"agree": 11, "disagree": 0, "too_close_to_tell": 4}, "mean_difference": 0.0167, "mean_absolute_difference_as_percent_of_the_mean_size": 0.1, "mean_absolute_difference_in_changes_between_members_as_percent_of_their_mean_size": 2.6}, "r²SCAN-D4 against ωB97M-V": {"on_each_member's_sign": {"agree": 6, "disagree": 0}, "on_each_pair's_order": {"agree": 9, "disagree": 0, "too_close_to_tell": 6}, "mean_difference": 0.433, "mean_absolute_difference_as_percent_of_the_mean_size": 3.4, "mean_absolute_difference_in_changes_between_members_as_percent_of_their_mean_size": 8.3}, "LC-ωPBE-D3(BJ) against ωB97M-V": {"on_each_member's_sign": {"agree": 6, "disagree": 0}, "on_each_pair's_order": {"agree": 11, "disagree": 0, "too_close_to_tell": 4}, "mean_difference": 0.517, "mean_absolute_difference_as_percent_of_the_mean_size": 4.1, "mean_absolute_difference_in_changes_between_members_as_percent_of_their_mean_size": 2.6}, "CCSD(T) against ωB97M-V": {"on_each_member's_sign": {"agree": 6, "disagree": 0}, "on_each_pair's_order": {"agree": 9, "disagree": 0, "too_close_to_tell": 6}, "mean_difference": -0.0667, "mean_absolute_difference_as_percent_of_the_mean_size": 1.0, "mean_absolute_difference_in_changes_between_members_as_percent_of_their_mean_size": 12.5}}}, {"quantity": "the product's shortest bond from the centre to that ligand, in Å", "methods_and_checks": ["B3LYP-D4 in C-PCM water, with no outer waters. Each species' form was chosen by ωB97M-V, allowing for outer waters, and so needn't be its lowest without them, or in another method."], "members": [{"member": "n = 1", "note": "In [HfF(OH)₅]²⁻.", "B3LYP-D4": 2.065}, {"member": "n = 2", "note": "In [HfF₂(OH)₄]²⁻.", "B3LYP-D4": 2.068}, {"member": "n = 3", "note": "In [HfF₃(OH)₃]²⁻.", "B3LYP-D4": 2.062}, {"member": "n = 4", "note": "In [HfF₄(OH)₂]²⁻.", "B3LYP-D4": 2.049}, {"member": "n = 5", "note": "In [HfF₅(OH)]²⁻.", "B3LYP-D4": 2.034}, {"member": "n = 6", "note": "In [HfF₆]²⁻.", "B3LYP-D4": 2.032}]}]}